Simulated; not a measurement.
{"formula": "Y3Pt7Ga4", "space_group": "C2/m", "property": "relaxed structure and formation energy", "method": {"name": "r²SCAN", "program": "our DFT code", "known_error": "On alloys and other crystals with few anions or none in our tests, it missed measured formation enthalpies by 0.05 eV per atom and volumes by 1.5% on average. Its competing phases and elements may have used any of our builds. Put on one zero, their energies agreed within 0.13 meV per atom in nine of ten, but about one magnetic run in fifty ended in another state."}, "notes": ["A learned potential took the relaxation's first steps, and DFT finished it. No distortion of lower symmetry was looked for, except any that an order of spins or orbitals brings, so the crystal may be unstable against one.", "The values with spin–orbit coupling rest on a further run, with no atom moved. All the others leave it out. In our tests on six compounds, our DFT code and VASP differed by 0.01 eV per atom on average in the coupling's effect on the formation energy.", "The hull is built from a list of measured and predicted phases of these elements, in the same method. Most of those were relaxed by a learned potential and then loosely by DFT, which in a few left the potential's cell as it was.", "In our tests the cohesive energies of 22 transition metals missed by 0.4 eV per atom on average, and a compound carries its elements' errors in proportion.", "The states at the Fermi level are averaged over about 0.1 eV.", "A label such as Y1 counts that element's sites, in the structure's order.", "The formation energy is relative to hcp Y (ferromagnetic in r²SCAN, unlike the real metal; the moments lower that metal by about 40 meV per Y atom), fcc Pt and α-Ga.", "Our list of phases has no other structure of this formula, so none was compared."], "values": {"formation_energy_eV_per_atom": -1.083, "energy_above_hull_meV_per_atom": 16, "cohesive_energy_eV_per_atom": 5.62, "band_gap_eV": 0.0, "states_at_fermi_level_per_eV_per_atom": 0.39, "unenhanced_sommerfeld_coefficient_mJ_per_K2_per_mol_of_atoms": 0.91, "density_g_per_cm3": 12.83, "volume_Å3_per_atom": 17.67, "magnetic_order": "none", "formation_energy_with_spin_orbit_eV_per_atom": -1.058, "band_gap_with_spin_orbit_eV": 0.0, "states_at_fermi_level_with_spin_orbit_per_eV_per_atom": 0.39, "dimensions_of_bonding": 3, "is_polar": false, "nearest_neighbours_Å": {"Pt–Ga": 2.46, "Y–Ga": 2.97, "Y–Pt": 2.99}, "neighbours": {"Y1": "6 Ga (2 at 2.97 and 4 at 3.13 Å) and 10 Pt (2 at 3.36, 4 at 3.37 and 4 at 3.40 Å)", "Y2": "10 Pt at 2.99 to 3.46 Å and 4 Ga (2 at 3.02 and 2 at 3.04 Å)", "Pt1": "2 Ga at 2.66 Å (180° apart), 6 Pt (4 at 2.94 and 2 at 2.98 Å) and 4 Y at 2.99 Å [cuboctahedron]", "Pt2 and Pt4": "3 Ga at 2.51 to 2.58 Å, 5 Pt at 2.84 to 3.00 Å and 4 Y at 3.03 to 3.37 Å", "Pt3": "4 Ga (1 at 2.46, 1 at 2.52 and 2 at 2.61 Å), 3 Pt (1 at 2.86 and 2 at 3.16 Å) and 5 Y (2 at 3.09, 2 at 3.40 and 1 at 3.46 Å)", "Ga1": "6 Pt at 2.52 to 2.66 Å and 3 Y (1 at 2.97 and 2 at 3.04 Å)", "Ga2": "5 Pt at 2.46 to 2.58 Å and 4 Y (2 at 3.02 and 2 at 3.13 Å)"}, "lowest_mixture_of_other_formulas": [{"formula": "YPt3Ga2", "space_group": "P6_3/mmc", "share_of_atoms": 0.429, "formation_energy_eV_per_atom": -1.028, "structure_is_from": "Alexandria"}, {"formula": "Y6Pt13Ga4", "space_group": "Im-3m", "share_of_atoms": 0.329, "formation_energy_eV_per_atom": -1.173}, {"formula": "Y4Pt7Ga6", "space_group": "Im-3m", "share_of_atoms": 0.243, "formation_energy_eV_per_atom": -1.127, "structure_is_from": "our own calculations"}], "energy_above_that_mixture_meV_per_atom": 16}, "structure": {"cell": {"a": 15.445, "b": 4.067, "c": 9.617, "beta": 125}, "sites": [["Y", "2a", 0, 0, 0], ["Y", "4i", 0.3266, 0, 0.3311], ["Pt", "2c", 0, 0, 0.5], ["Pt", "4i", 0.1629, 0, 0.426], ["Pt", "4i", 0.3097, 0, 0.9563], ["Pt", "4i", 0.4942, 0, 0.7156], ["Ga", "4i", 0.1154, 0, 0.837], ["Ga", "4i", 0.3362, 0, 0.7278]], "relaxed_in": "r²SCAN", "before_relaxation": {"source": "a calculated one from the Alexandria database", "space_group": "C2/m", "cell": {"a": 15.545, "b": 4.111, "c": 9.662, "beta": 124.95}, "sites": [["Y", "2a", 0, 0, 0], ["Y", "4i", 0.3262, 0, 0.3308], ["Pt", "2c", 0, 0, 0.5], ["Pt", "4i", 0.1622, 0, 0.4259], ["Pt", "4i", 0.3098, 0, 0.9579], ["Pt", "4i", 0.4941, 0, 0.7137], ["Ga", "4i", 0.1149, 0, 0.837], ["Ga", "4i", 0.3365, 0, 0.7285]]}}, "notes_on_the_results": {"notes": ["The relaxed crystal is itself among the listed phases, one from Alexandria.", "No lower state came from starting with parallel or opposed spins."]}, "run_times": {"relaxation_and_ground_state": ["The learned potential PET-MAD, first guess at the structure, which DFT may not use (14 atoms): 17 s on 4 vCPUs (AMD EPYC).", "Our DFT code, r²SCAN single point, 4 runs (14 atoms): from 18 s (135 k-points, light settings) to 20 s (160 k-points, light settings) on 4 vCPUs (AMD EPYC), summing to 76 s.", "Our DFT code, r²SCAN single point, 11 runs: from 8 s (14 atoms, 180 k-points, light settings) to 47 s (28 atoms, 72 k-points, spin-polarised, light settings) on 16 vCPUs (AMD EPYC), summing to 3.8 min.", "Our DFT code, r²SCAN relaxation (14 atoms, 160 k-points, 6 steps): 18 s on 16 vCPUs (AMD EPYC).", "Our DFT code, r²SCAN single point with band energies (14 atoms, 200 k-points, bands at 264 k-points): 19 s on 16 vCPUs (AMD EPYC).", "Our DFT code, r²SCAN single point with density of states (14 atoms, 81 k-points, 648-point k-mesh for the density of states): 22 s on 16 vCPUs (AMD EPYC).", "Our DFT code, r²SCAN+SOC single point with density of states (14 atoms, 81 k-points, 648-point k-mesh for the density of states): 52 s on 16 vCPUs (AMD EPYC).", "Together these used 96 vCPU-minutes."]}}